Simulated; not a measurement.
{"formula": "CoNiZn2", "space_group": "I4/mmm", "property": "Bader charges", "method": {"name": "r²SCAN, with Bader's analysis of the density", "program": "our DFT code", "known_error": "In our tests on over 100 crystals, our DFT code's and VASP's mean charges of an element differed by 0.01 e in the median, and by about 0.3 e at most, in perchlorates, where our DFT code's match a calculation with all the electrons."}, "notes": ["A Bader charge is not an oxidation state: in a salt it's usually smaller, and in an alloy it also counts how the atoms share the space.", "Our own script averages the atoms' charges, and gives any maximum of the density on a bond between two like atoms of a non-metal or metalloid to those atoms.", "Electrons between the atoms, as in an electride, count as an atom's unless the density has a maximum there.", "The remaining notes are on the crystal's structure and ground state.", "r²SCAN puts the magnetic metals Cr, Fe and Co too low in energy beside many of their compounds, so one that has been made can seem unstable, most of all where that element is among its competing phases.", "r²SCAN can give a metal moments that are too large, or that the real one lacks, and can choose the wrong order."], "caution": "The crystal's structure or ground state is in some doubt; see the notes after the results.", "values": {"mean_charges_e": {"Co": 0.02, "Ni": -0.3, "Zn": 0.14}, "mean_basin_volumes_Å3": {"Co": 12.0, "Ni": 12.4, "Zn": 11.6}}, "structure": {"cell": {"a": 3.786, "c": 6.649}, "sites": [["Co", "2a", 0, 0, 0], ["Ni", "2b", 0, 0, 0.5], ["Zn", "4d", 0, 0.5, 0.25]], "relaxed_in": "r²SCAN", "starting_structure": "a calculated one from the Open Quantum Materials Database"}, "ground_state": {"method": "r²SCAN", "program": "our DFT code", "energy_above_hull_meV_per_atom": 60, "magnetic_order": "antiferromagnetic"}, "notes_on_the_results": {"notes": ["The remaining notes are on the crystal's structure and ground state.", "The crystal's relaxation began in space group Fm-3m with 4 atoms in the primitive cell, and didn't keep that symmetry.", "The pattern of the opposed spins is in doubt, since the order that was lowest in rougher runs seems to lack a change of structure by which the ground state gained."]}, "run_times": {"this_property": ["Our DFT code, r²SCAN single point with Bader charges (8 atoms, 968 k-points, spin-polarised): 43 s on 4 vCPUs (AMD EPYC)."]}}